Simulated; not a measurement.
{"formula": "CrCmPoO6", "space_group": "P-31c", "property": "electric field gradients and quadrupole couplings", "method": {"name": "r²SCAN", "program": "dft", "known_error": "In our tests on 74 crystals, none a known magnet or with a U, 83 quadrupole couplings lay typically 10% from the measured ones, but small ones can be far off, and in four salts with nearly degenerate d orbitals Fe's Mössbauer splittings were mostly 1.6 to 3 times too large."}, "notes": ["The gradients are for atoms at rest. Vzz is the tensor's principal value of largest size. A coupling is the size of eQVzz/h, for the isotope's tabulated quadrupole moment Q (Stone, IAEA, INDC(NDS)-0833, 2021).", "Spin–orbit coupling is left out, which can move the gradients at and beside Cm and Po. In our tests it moved some heavy elements' by next to nothing, and Bi's in Bi₂Se₃ by over half.", "We haven't compared a gradient at Po with measurement, so the known error doesn't cover it.", "The remaining notes are on the crystal's structure and ground state.", "Nearly all the compounds of Cm and Po from which the hull is built are copies of like elements' compounds, so a missing competing phase is likelier than usual.", "Without spin–orbit coupling, the gap in r²SCAN of a compound of Pb, Bi or Po can be far wider than the real one, as it is in PbTe and Bi₂Te₃.", "r²SCAN can choose the wrong magnetic order, or give one to a crystal that really has none."], "caution": "The crystal's structure or ground state is in some doubt; see the notes after the results.", "structure": {"cell": {"a": 5.292, "c": 10.024}, "sites": [["Cr", "2c", "1/3", "2/3", 0.25], ["Cm", "2b", 0, 0, 0], ["Po", "2d", "2/3", "1/3", 0.25], ["O", "12i", -0.0194, 0.3518, 0.6403]], "relaxed_in": "r²SCAN", "starting_structure": "a guess, made by putting other elements into another crystal's structure, with its cell estimated from like compounds, by learned potentials and a fit to DFT's volumes"}, "values": {"sites": {"Cr": {"Vzz_1e21_V_per_m2": -0.52, "asymmetry": 0.49, "isotope": "53Cr", "quadrupole_coupling_size_MHz": 1.87, "highest_NQR_line_MHz": 0.973}, "Cm": {"Vzz_1e21_V_per_m2": null}, "Po": {"Vzz_1e21_V_per_m2": 10.1, "asymmetry": 0.3}, "O": {"Vzz_1e21_V_per_m2": 9.69, "asymmetry": 0.74, "Vzz_axis": "towards a neighbouring Po", "isotope": "17O", "quadrupole_coupling_size_MHz": 6.0, "highest_NQR_line_MHz": 1.66}}}, "ground_state": {"method": "r²SCAN", "program": "dft", "energy_above_hull_meV_per_atom": 137, "magnetic_order": "antiferromagnetic"}, "notes_on_the_results": {"notes": ["In 10²¹ V/m², Vzz comes out as −15.8 (asymmetry 0.13) at Cm. That isn't given as a value, since the f shell may be partly filled, and this calculation can't be relied on for which of its orbitals are filled.", "By Löwdin's projections, O's p orbital along the axis of Vzz holds 1.48 electrons, and the two across it 1.74 each on average. These counts move charge from anions to cations, so they compare only between sites with like neighbours, and to about 0.03 electron. In our tests such counts followed large changes of a gradient, but not always those of about 10%.", "The gradients are those of the magnetic state, whose order, uneven filling of the orbitals or slight distortion can give a site a gradient or an asymmetry that the structure's symmetry forbids. Where it makes a site's atoms differ, the largest is given. Vzz runs from +9.35 to +9.69 at O. An NQR line leaves out the hyperfine field of that order, which would split it.", "The remaining notes are on the crystal's structure and ground state.", "A non-collinear magnetic order, of which none was calculated, is likely to be lower.", "The ground state's band edges weren't searched for again with spin–orbit coupling, so its gap with that may be too wide."]}, "run_times": {"this_property": ["r²SCAN single point with electric field gradients (36 atoms, 96 k-points, spin-polarised): 90 s on 16 vCPUs (Intel Xeon).", "r²SCAN single point (36 atoms, 96 k-points, spin-polarised): 92 s on 16 vCPUs (Intel Xeon).", "Together these used 49 vCPU-minutes."]}}